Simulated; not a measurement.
{"formula": "K2(OH)Br", "space_group": "P2_1/m", "property": "point defect", "of": {"defect": "Br vacancy"}, "method": {"name": "DD-RSH-CAM supercell at one k-point, with the atoms held where r²SCAN left them after a search in PBEsol, and corrected for its size", "program": "VASP 6.6.1, with our DFT code for the band gap and the permittivities, and pydefect 0.10.1 for the correction", "known_error": "Seven anion vacancies' levels were 0.2 eV from measured ones on average."}, "notes": ["Charges from +1 to −1 were calculated, in a supercell of 50 atoms whose images lie 10.0 Å apart. There, at one mean-value k-point, away from Γ, VASP relaxed six defect structures with PBEsol, and then, with r²SCAN, the best at each charge that the defect held. A relaxation stops, often at its first step in the second functional, once it is predicted to gain under 4 meV more in the first or 8 meV in the second, and that gain is counted. One that runs out of steps may have up to 50 meV left. The size correction (after Kumagai and Oba) uses a static permittivity of 5.4 to 6.2 by axis.", "In our tests on nine oxides of Zn, Cd or main-group metals, DD-RSH-CAM's gap was always wider than the measured one, by 0.7 eV on average. So this gap may be too wide, and levels may lie nearer one edge or both than is given.", "The remaining notes are on the crystal's structure and ground state.", "The gap in r²SCAN is typically 20 to 30% too narrow, by our tests."], "structure": {"cell": {"a": 6.71, "b": 4.248, "c": 8.47, "beta": 108.15}, "sites": [["K", "2e", 0.205, 0.25, 0.3818], ["K", "2e", 0.2098, 0.25, 0.966], ["O", "2e", 0.8135, 0.25, 0.8281], ["H", "2e", 0.6622, 0.25, 0.7887], ["Br", "2e", 0.6784, 0.25, 0.3]], "relaxed_in": "r²SCAN", "starting_structure": "a calculated one from the Materials Project"}, "values": {"host_band_gap_eV": 7.72, "stable_charges": [1, 0, -1], "transition_levels": [{"charges": "+1/0", "above_valence_band_eV": 5.88, "below_conduction_band_eV": 1.84}, {"charges": "0/-1", "above_valence_band_eV": 7.15, "below_conduction_band_eV": 0.57}]}, "ground_state": {"method": "r²SCAN", "program": "our DFT code", "energy_above_hull_meV_per_atom": 3, "magnetic_order": "none"}, "notes_on_the_results": {"notes": ["VASP then ran DD-RSH-CAM on three of the defect's structures and on the perfect cell, with the atoms held. Those are the states that were stable in r²SCAN or might become so, and the hybrid hasn't tested any other charge. The valence-band top is the perfect cell's highest level, moved by r²SCAN's step from its k-point to the true top, and the gap of 7.7 eV is DD-RSH-CAM's by our DFT code. DD-RSH-CAM's share of exact exchange falls from 100% at short range to 42% at long range, which is the inverse of the crystal's electronic permittivity, and is half way between at 0.4 Å.", "As the Fermi level rises through the gap, the defect's charge goes from +1 to 0, then −1. (+1/0) lies 5.88 eV above the valence-band top and 1.84 eV below the conduction-band bottom. (0/−1) lies 7.15 eV above the valence-band top and 0.57 eV below the conduction-band bottom.", "Counting from the valence-band top, the study from r²SCAN's energies, in HSE06's gap of 5.2 eV, has (+1/0) at 3.95 eV. That puts (+1/0) 1.22 eV below HSE06's conduction-band bottom.", "At a charge of +1, its 2 nearest H (at first 3.04 Å away) move about 0.1 Å outwards, and its 7 nearest K (at first 3.33 to 3.51 Å away) move by 0.1 to 0.3 Å outwards. At a charge of 0, with one unpaired electron and 73% of the atoms' spin on seven K, its 2 nearest H (at first 3.04 Å away) move by under 0.05 Å on average, and its 7 nearest K (at first 3.33 to 3.51 Å away) move by under 0.05 Å on average. At a charge of −1, its 2 nearest H (at first 3.04 Å away) move about 0.05 Å inwards, and its 7 nearest K (at first 3.33 to 3.51 Å away) move about 0.05 Å inwards."]}, "run_times": {"this_property": ["Our DFT code, r²SCAN DFPT permittivity and Born charges with their ground state (10 atoms, 36 k-points, further k-points of its own for the field's response): 11 s on 16 vCPUs (AMD EPYC).", "Our DFT code, RPA@r²SCAN dielectric matrix at one q-point with its ground state (10 atoms, 2 k-points, 957 empty bands, 150 eV screening cutoff): 18 s on 16 vCPUs (Intel Xeon).", "Our DFT code, DD-RSH-CAM single point (10 atoms, 30 k-points): 19 s on 16 vCPUs (Intel Xeon).", "Our DFT code, DD-RSH-CAM's screened stand-in single point with band energies (10 atoms, 30 k-points, bands at 3 k-points): 32 s on 16 vCPUs (Intel Xeon).", "Our DFT code, r²SCAN single point (10 atoms, 36 k-points): 10 s on 4 vCPUs (Intel Xeon).", "Our DFT code, HSE06 single point with band energies (10 atoms, 30 k-points, bands at 3 k-points): 43 s on 16 vCPUs (Intel Xeon).", "Our DFT code, r²SCAN single point with band energies (10 atoms, 96 k-points, bands at 4 k-points): 13 s on 4 vCPUs (Intel Xeon).", "Our DFT code, r²SCAN DFPT Γ-point phonons, permittivity and Born charges with their ground state (10 atoms, 36 k-points, further k-points of its own for the field's response): 19 s on 16 vCPUs (AMD EPYC).", "pydefect, finite-size charge corrections, 7 runs: 2 to 4 s each on 4 vCPUs, summing to 16 s.", "Its runs, timed or not, include those on the perfect crystal, and the semilocal search for the defect's structures."]}}